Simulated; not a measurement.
{"formula": "CaMg4", "space_group": "I4/m", "property": "relaxed structure and formation energy", "method": {"name": "r²SCAN", "program": "dft", "known_error": "On alloys and other crystals with few anions or none in our tests, it missed measured formation enthalpies by 0.05 eV per atom and volumes by 1.5% on average. Its competing phases and elements may have used any of our builds. Put on one zero, their energies agreed within 0.13 meV per atom in nine of ten, but about one magnetic run in fifty ended in another state."}, "notes": ["A learned potential took the relaxation's first steps, and DFT finished it. No distortion of lower symmetry was looked for, except any that an order of spins or orbitals brings, so the crystal may be unstable against one.", "The hull is built from a list of measured and predicted phases of these elements, in the same method. Most of those were relaxed by a learned potential and then loosely by DFT, which in a few left the potential's cell as it was.", "The states at the Fermi level are averaged over about 0.1 eV.", "The formation energy is relative to fcc Ca and hcp Mg."], "values": {"formation_energy_eV_per_atom": -0.012, "energy_above_hull_meV_per_atom": 67, "cohesive_energy_eV_per_atom": 1.8, "band_gap_eV": 0.0, "states_at_fermi_level_per_eV_per_atom": 0.43, "unenhanced_sommerfeld_coefficient_mJ_per_K2_per_mol_of_atoms": 1.02, "density_g_per_cm3": 1.76, "volume_Å3_per_atom": 25.89, "magnetic_order": "none", "dimensions_of_bonding": 3, "is_polar": false, "nearest_neighbours_Å": {"Mg–Mg": 2.97, "Ca–Mg": 3.37}, "neighbours": {"Ca": "12 Mg (8 at 3.37 and 4 at 3.40 Å) [cuboctahedron]", "Mg": "7 Mg (1 at 2.97, 2 at 3.12 and 4 at 3.30 Å) and 3 Ca (2 at 3.37 and 1 at 3.40 Å)"}, "lowest_mixture_of_other_formulas": [{"formula": "CaMg2", "space_group": "P6_3/mmc", "share_of_atoms": 0.6, "formation_energy_eV_per_atom": -0.131, "structure_is_from": "the Materials Project"}, {"formula": "Mg", "share_of_atoms": 0.4}], "energy_above_that_mixture_meV_per_atom": 67}, "structure": {"cell": {"a": 7.131, "c": 5.092}, "sites": [["Ca", "2a", 0, 0, 0], ["Mg", "8h", 0.1977, 0.4338, 0]], "relaxed_in": "r²SCAN", "before_relaxation": {"source": "a calculated one from the Alexandria database", "space_group": "I4/m", "cell": {"a": 7.174, "c": 5.071}, "sites": [["Ca", "2a", 0, 0, 0], ["Mg", "8h", 0.1978, 0.4304, 0]]}}, "notes_on_the_results": {"notes": ["Another structure of this formula, one from Alexandria in space group Immm, lies 1 meV per atom below the crystal, which counts as a tie, and its volume is about 2% larger.", "No moments survive from a start with parallel spins."]}, "run_times": {"relaxation_and_ground_state": ["The learned potential PET-MAD, first guess at the structure, which DFT may not use (5 atoms): 11 s on 4 vCPUs (Intel Xeon).", "r²SCAN single point, 4 runs (5 atoms): from 10 s (96 k-points, spin-polarised) to 18 s (256 k-points, spin-polarised, light settings) on 4 vCPUs (Intel Xeon), summing to 57 s.", "r²SCAN relaxation (5 atoms, 320 k-points, 4 steps): 12 s on 4 vCPUs (Intel Xeon).", "r²SCAN relaxation (5 atoms, 720 k-points, 4 steps): 7 s on 16 vCPUs (AMD EPYC).", "r²SCAN single point with band energies (5 atoms, 320 k-points, bands at 282 k-points): 14 s on 4 vCPUs (Intel Xeon).", "Together these used 8.1 vCPU-minutes."]}}